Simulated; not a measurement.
{"formula": "CsCeBeSe4", "space_group": "P2_1/m", "property": "band gap", "method": {"name": "HSE06, without phonons or spin–orbit coupling", "program": "dft", "known_error": "In our tests HSE06 left no gap in two magnets that are measured to have one of about 1 eV or more."}, "notes": ["The calculation keeps the crystal's symmetry, so it could miss a gap that needs orbitals or charges to order, or atoms to pair.", "The remaining notes are on the crystal's structure and ground state.", "r²SCAN leaves the 4f electron of trivalent Ce at the Fermi level, which can make an insulator a metal. A partly filled 4f shell has several states in r²SCAN, and a calculation can end in one that is up to 0.1 eV per atom above the lowest.", "r²SCAN+rVV10 can give a metal moments that are too large, or that the real one lacks, and can choose the wrong order."], "caution": "The crystal's structure or ground state is in some doubt; see the notes after the results.", "values": {"band_gap_eV": 0.0, "sizes_of_the_largest_moments_within_atomic_spheres_μB": {"Ce": 0.47}}, "structure": {"cell": {"a": 7.051, "b": 5.773, "c": 9.931, "beta": 104.58}, "sites": [["Cs", "2e", 0.2368, 0.25, 0.0389], ["Ce", "2e", 0.2633, 0.25, 0.5536], ["Be", "2e", 0.7376, 0.25, 0.6611], ["Se", "2e", 0.5505, 0.25, 0.8041], ["Se", "2e", 0.5973, 0.25, 0.4347], ["Se", "4f", 0.0058, 0.0038, 0.3019]], "relaxed_in": "r²SCAN+rVV10", "starting_structure": "a calculated one from the Alexandria database"}, "ground_state": {"method": "r²SCAN+rVV10", "program": "dft", "energy_above_hull_meV_per_atom": 57, "band_gap_eV": 0.0, "magnetic_order": "ferromagnetic", "kind_of_order_is_decided_in_this_method": false}, "notes_on_the_results": {"notes": ["Neither spin has a gap at the Fermi level in HSE06.", "The remaining notes are on the crystal's structure and ground state.", "The magnetic order is undecided, since the lowest states are too close to rank with confidence."]}, "run_times": {"this_property": ["HSE06 single point with band energies (14 atoms, 50 k-points, bands at 14 k-points, spin-polarised): 19 min on 32 vCPUs (Intel Xeon).", "PBEsol+U single point, 2 runs (14 atoms, 8 k-points, spin-polarised): 30 s to 5.5 min each on 4 vCPUs (Intel Xeon).", "PBEsol+U search for the lowest filling of the orbitals (14 atoms, 8 k-points, spin-polarised, light settings): 2.7 min on 4 vCPUs (Intel Xeon).", "HSE06 single point with band energies, with its SCF unconverged, 2 runs (14 atoms, 50 k-points, bands at 14 k-points, spin-polarised): 6.0 to 10 min each on 32 vCPUs (Intel Xeon).", "Together these used 20 vCPU-hours."]}}